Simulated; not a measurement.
{"material": "amorphous C₈₈H₁₂ at 2.746 g/cm³", "family": "covalent amorphous films", "design": {"base": "C", "second": "H", "second_percent": 12, "third": null, "third_percent": 0, "fourth": null, "fourth_percent": 0, "packing": 85}, "nominal_atomic_percent": {"C": 88.0, "H": 12.0}, "method": "One cell of this glass, which learned potentials quenched from the melt and DFT then relaxed. One cell's values scatter about the glass's. Springs hindered gas molecules from forming while it was hot, and where there is Si they also hinder any O from bonding to C or H. The density is an input. So fast a quench leaves far more dangling bonds than a real film has, and the composition may really crystallise or unmix. VASP then calculated the cells in r²SCAN+rVV10 at one k-point, without spin. A cell counts as relaxed if no force is over 0.15 eV/Å. A learned potential proposes how the ions follow a strain or a field, and directions in which it slides are pinned. That can leave one cell's modulus a fifth too high. The moduli are Voigt's averages, an upper bound. Neighbours are counted within 0.4 Å of the sum of their covalent radii but not across four-membered rings, and their means are over the atoms other than hydrogen. The mean bond length averages each kind of bond's median, and leaves out bonds to hydrogen. The formation energy is from the elements' crystals and molecules, whose runs had their own cutoff and k-meshes, with no correction. The electrons' responses are plain r²SCAN's. The spectrum is of independent electrons on a finer mesh, with the empty bands raised by HSE06's shift. The index is at 633 nm, from ε∞ in a finite field, with that spectrum's dispersion. A defect's absorption can pull a cell's index below √ε∞.", "check_against_measurements": {"summary": "Against measurements on deposited films, at their measured densities, this method's mean error, and its root-mean-square error in a change, were: Young's modulus 15% high and 31% (9 cases, and 4 with no value); index 31% high and 76% (10 cases, and 7 with no value); dielectric constant κ 4% low and 23% (13 cases, and 1 with no value). Over amorphous materials of all sorts, they were 1% high and 2% for 50 bond lengths, and 1% high and 13% for 53 coordination numbers. The index did no better than predicting no change. No formation energy or thermal conductivity was compared.", "properties": {"Young's modulus": {"bar": "missed, with an error in a change of 31%, against a bar of 22% and 143% for predicting no change", "least_change_taken_as_resolved": "37%"}, "dielectric constant κ": {"bar": "missed, with an error in a change of 23%, against a bar of 15% and 40% for predicting no change", "least_change_taken_as_resolved": "27%"}, "mean bond length": {"bar": "missed, with an error in a change of 2.7% among films, against a bar of 2% and 22% for predicting no change", "least_change_taken_as_resolved": "4%"}, "mean coordination number": {"bar": "missed, with an error in a change of 13% (15% among films), against a bar of 10% and 69% for predicting no change", "least_change_taken_as_resolved": "17%"}}, "failed": {"refractive index": "an error in a change of 76%, against a bar of 3.5% and 18% for predicting no change"}}, "atoms_in_the_cell": {"C": 98, "H": 14}, "density_g_per_cm3": 2.746, "youngs_modulus_gpa": 510.052, "mean_coordination": 3.592, "mean_bond_length_angstrom": 1.521, "formation_energy_ev_per_atom": 0.493, "pressure_gpa": 5.648, "bulk_modulus_gpa": 275.127, "shear_modulus_gpa": 214.124, "failures": [], "structure_from_the_learned_potential": {"cubic_cell_side_angstrom": 8.964, "positions_angstrom": {"C": [[7.322, 0.116, 4.921], [4.296, 0.987, 8.238], [7.497, 2.48, 3.92], [3.526, 5.089, 0.156], [6.149, 7.931, 7.11], [4.501, 2.25, 3.828], [2.848, 0.054, 2.769], [6.164, 0.261, 6.155], [6.048, 4.679, 7.982], [0.327, 2.944, 6.876], [2.853, 4.788, 4.364], [4.937, 4.69, 7.029], [5.69, 8.321, 2.861], [1.074, 7.991, 1.946], [5.821, 4.596, 0.359], [1.994, 4.039, 2.028], [7.332, 4.98, 7.609], [2.152, 5.17, 2.994], [6.714, 0.695, 8.88], [2.357, 5.834, 5.374], [6.835, 1.101, 1.391], [8.961, 6.058, 4.409], [1.992, 0.827, 7.723], [7.473, 5.568, 6.283], [4.96, 0.111, 5.191], [4.355, 3.195, 1.705], [5.428, 7.828, 4.305], [0.923, 7.486, 0.637], [3.641, 0.133, 5.966], [0.003, 3.793, 5.625], [2.082, 6.69, 7.523], [4.074, 0.246, 0.491], [5.256, 1.278, 4.32], [1.558, 7.675, 6.527], [7.772, 5.941, 0.881], [5.071, 5.417, 2.132], [2.69, 5.668, 6.878], [0.44, 0.318, 2.218], [7.116, 2.462, 6.405], [5.255, 3.244, 2.959], [7.464, 2.429, 1.547], [2.22, 7.684, 2.635], [2.826, 6.392, 2.216], [8.187, 2.107, 7.137], [7.529, 7.35, 0.34], [7.312, 4.537, 2.624], [3.531, 4.718, 7.64], [6.74, 5.23, 3.838], [0.77, 3.558, 4.277], [0.06, 2.404, 3.481], [3.221, 0.628, 1.455], [8.823, 8.939, 8.005], [7.984, 1.002, 8.066], [4.542, 4.512, 1.018], [4.334, 6.727, 4.144], [2.75, 8.094, 5.67], [6.342, 8.158, 8.719], [4.268, 6.581, 2.56], [5.0, 7.671, 1.952], [0.889, 1.496, 1.318], [8.687, 7.891, 8.938], [1.931, 6.824, 8.923], [8.846, 5.333, 5.762], [5.942, 1.679, 6.692], [2.976, 2.268, 3.784], [0.571, 3.937, 1.498], [5.211, 4.765, 5.707], [0.924, 6.385, 5.547], [0.643, 5.133, 3.438], [8.9, 0.27, 4.839], [4.979, 7.987, 0.516], [7.576, 6.603, 3.903], [8.719, 4.941, 2.236], [2.784, 6.07, 0.734], [8.405, 5.17, 8.615], [3.078, 7.047, 4.837], [6.84, 3.132, 2.724], [1.09, 8.894, 7.282], [7.136, 7.097, 6.259], [6.892, 7.578, 4.808], [6.572, 5.227, 1.431], [5.264, 4.715, 3.393], [6.473, 0.51, 2.571], [0.658, 0.971, 3.638], [3.362, 0.821, 7.225], [7.451, 3.331, 5.286], [6.73, 1.139, 3.941], [1.568, 1.838, 8.82], [2.267, 1.027, 3.629], [6.677, 4.692, 5.265], [2.862, 2.989, 1.904], [5.643, 1.526, 8.143], [4.388, 5.135, 4.482], [0.029, 2.567, 1.91], [2.291, 3.376, 4.576], [0.942, 3.112, 8.205], [2.343, 1.807, 1.17], [0.409, 4.064, 0.037]], "H": [[0.308, 0.814, 5.696], [3.148, 3.683, 7.573], [7.698, 7.015, 2.908], [0.074, 5.904, 8.123], [4.44, 7.21, 8.946], [5.654, 2.528, 8.573], [7.325, 2.977, 0.62], [8.353, 0.195, 2.053], [5.151, 7.496, 7.001], [0.341, 8.248, 4.864], [4.696, 2.366, 1.109], [5.059, 2.126, 6.249], [8.102, 7.53, 6.503], [2.384, 3.104, 5.634]]}}, "structure_relaxed_by_dft": {"cubic_cell_side_angstrom": 8.964, "positions_angstrom": {"C": [[7.313, 0.12, 4.93], [4.299, 0.946, 8.244], [7.484, 2.483, 3.932], [3.558, 5.148, 0.139], [6.17, 7.937, 7.118], [4.479, 2.234, 3.856], [2.792, 0.007, 2.711], [6.18, 0.271, 6.153], [6.027, 4.664, 7.98], [0.371, 2.858, 6.822], [2.846, 4.789, 4.351], [4.931, 4.705, 7.017], [5.686, 8.327, 2.865], [1.178, 8.029, 2.128], [5.834, 4.547, 0.349], [1.976, 4.007, 1.992], [7.321, 4.943, 7.586], [2.166, 5.14, 2.959], [6.727, 0.692, 8.888], [2.338, 5.884, 5.315], [6.827, 1.095, 1.396], [8.94, 6.049, 4.392], [1.985, 0.781, 7.73], [7.457, 5.561, 6.262], [4.966, 0.096, 5.2], [4.329, 3.19, 1.704], [5.418, 7.825, 4.307], [1.045, 7.592, 0.736], [3.64, 0.081, 5.958], [8.957, 3.789, 5.595], [2.096, 6.752, 7.506], [4.086, 0.221, 0.507], [5.247, 1.263, 4.329], [1.528, 7.684, 6.48], [7.811, 5.924, 0.904], [5.108, 5.407, 2.104], [2.724, 5.762, 6.839], [0.444, 0.323, 2.3], [7.094, 2.539, 6.451], [5.221, 3.244, 2.978], [7.447, 2.423, 1.551], [2.331, 7.572, 2.962], [2.866, 6.353, 2.223], [8.197, 2.113, 7.14], [7.604, 7.353, 0.386], [7.301, 4.525, 2.606], [3.538, 4.782, 7.615], [6.725, 5.224, 3.822], [0.765, 3.571, 4.258], [0.044, 2.422, 3.474], [3.196, 0.584, 1.447], [8.832, 8.948, 8.035], [7.995, 1.016, 8.079], [4.55, 4.503, 0.998], [4.331, 6.733, 4.095], [2.709, 8.14, 5.587], [6.393, 8.154, 8.714], [4.314, 6.555, 2.543], [5.028, 7.661, 1.939], [0.884, 1.48, 1.321], [8.76, 7.957, 0.09], [1.981, 6.923, 8.94], [8.837, 5.331, 5.748], [5.936, 1.691, 6.704], [2.967, 2.189, 3.959], [0.552, 3.911, 1.478], [5.203, 4.78, 5.693], [0.904, 6.388, 5.547], [0.641, 5.123, 3.412], [8.884, 0.286, 4.853], [5.026, 7.973, 0.508], [7.555, 6.596, 3.892], [8.707, 4.937, 2.203], [2.836, 6.131, 0.73], [8.413, 5.164, 8.58], [2.912, 7.149, 4.541], [6.818, 3.122, 2.731], [1.064, 8.883, 7.257], [7.132, 7.096, 6.256], [6.878, 7.579, 4.804], [6.577, 5.213, 1.426], [5.266, 4.724, 3.391], [6.476, 0.51, 2.578], [0.643, 1.01, 3.662], [3.368, 0.754, 7.248], [7.449, 3.34, 5.279], [6.723, 1.141, 3.952], [1.549, 1.782, 8.818], [2.228, 1.062, 3.653], [6.67, 4.697, 5.251], [2.853, 3.026, 1.752], [5.642, 1.506, 8.152], [4.371, 5.175, 4.477], [0.01, 2.557, 1.897], [2.28, 3.377, 4.614], [0.951, 3.062, 8.193], [2.342, 1.793, 1.154], [0.404, 4.024, 8.96]], "H": [[0.297, 0.809, 5.723], [3.109, 3.76, 7.548], [7.688, 7.019, 2.899], [0.089, 5.906, 8.109], [4.51, 7.183, 8.924], [5.612, 2.501, 8.612], [7.278, 2.983, 0.627], [8.368, 0.134, 2.131], [5.163, 7.509, 7.031], [0.32, 8.258, 4.849], [4.697, 2.342, 1.144], [5.04, 2.127, 6.272], [8.107, 7.525, 6.497], [2.326, 3.171, 5.696]]}}, "run_times": ["melt and quenches on learned NEPs in LAMMPS, and an anneal on PET-MAD-S 1.6, 6 runs (105 to 112 atoms): 5,535 to 7,261 s each on 4 vCPUs (AMD EPYC).", "r²SCAN+rVV10 relaxation in VASP, 5 runs (105 to 112 atoms): 192 to 833 s each on 16 vCPUs (AMD EPYC, Intel Xeon).", "r²SCAN response to a field in VASP (112 atoms): 1,825 s on 16 vCPUs (AMD EPYC).", "r²SCAN+rVV10 force constants in VASP (112 atoms): 776 s on 16 vCPUs (AMD EPYC).", "r²SCAN+rVV10 elastic constants in VASP, 5 runs (105 to 112 atoms): 635 to 820 s each on 16 vCPUs (AMD EPYC).", "HSE06 levels in VASP, 3 runs (106 to 112 atoms): 72 to 97 s each on 16 vCPUs (AMD EPYC).", "r²SCAN optical spectrum in VASP, 3 runs (106 to 112 atoms): 215 to 495 s each on 16 vCPUs (AMD EPYC).", "r²SCAN response to a field in VASP, with no result, 2 runs: 40 to 55 s each on 16 vCPUs (AMD EPYC, Intel Xeon)."]}